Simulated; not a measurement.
{"formula": "Ge5Te4Se", "space_group": "C2/m", "property": "refractive index and optical absorption", "method": {"name": "r²SCAN+rVV10 by independent particles, moved to HSE06's gap, without excitons, local fields, phonons or spin–orbit coupling", "program": "dft"}, "notes": ["Coordinates of k are in the reciprocal axes of the conventional cell.", "The remaining notes are on the crystal's structure and ground state.", "With spin–orbit coupling a gap in r²SCAN+rVV10 is usually too narrow, so it needn't be nearer the real one than the gap without."], "caution": "Some of these results are doubtful; see the notes after them.", "values": {"refractive_index_at_589_nm": null, "onset_of_direct_absorption_at_1_per_μm_eV": null}, "structure": {"cell": {"a": 13.752, "b": 4.152, "c": 10.154, "beta": 119.47}, "sites": [["Ge", "2a", 0, 0, 0], ["Ge", "4i", 0.1961, 0, 0.7915], ["Ge", "4i", 0.4053, 0, 0.5943], ["Te", "4i", 0.1962, 0, 0.3038], ["Te", "4i", 0.3963, 0, 0.0964], ["Se", "2c", 0, 0, 0.5]], "relaxed_in": "r²SCAN+rVV10", "starting_structure": "a calculated one from the Alexandria database"}, "ground_state": {"method": "r²SCAN+rVV10", "program": "dft", "energy_above_hull_meV_per_atom": 61, "magnetic_order": "none"}, "notes_on_the_results": {"notes": ["The unshifted direct gap is under 0.15 eV. The dipoles grow as one over that gap, and a shift doesn't shrink them, so the absorption near the edge can be far too high. So none of the figures in these notes is given as a value.", "Optical spectrum by independent particles, in the DFT code with r²SCAN+rVV10, without excitons, local fields, phonons or spin–orbit coupling. Every transition is moved up by 0.28 eV, which makes the least direct gap 0.41 eV, as in HSE06. That is also its band gap.", "The transition across r²SCAN+rVV10's least direct gap, at the zone-boundary point k = (1, 0, −0.5), is allowed: its Kane energy 2|p|²/m is 12.77 eV, as a mean over polarisations. That is summed over the 2 transitions within about 0.03 eV of the lowest.", "Averaged over polarisations, absorption reaches 1 per μm (10⁴ cm⁻¹) at 0.44 eV, which is 0.03 eV above the band gap of 0.41 eV, and 10 per μm at 0.81 eV. At 589 nm (2.10 eV) it is 172 per μm.", "The polarisations' onsets lie close together: their spread, from where one reaches 1 per μm to where all do, is 0.03 eV.", "Up to 7 eV, the mean ε₂ has a peak of 128 at 1.8 eV.", "With the ions held, the mean permittivity is 65.57 in the static limit, for a long-wave index of 8.10 and a birefringence of 0.155. At 589 nm the mean refractive index is 3.65 (3.70 at 49° from c, 3.57 along b and 3.67 at 20° from a), with a birefringence of 0.136. That photon's energy lies above the direct gap, so the index there is the real part of a complex one, and can change fast with the wavelength. The mean index doesn't rise from 656 nm to 486, where it is 6.69 and 2.72, so it has no Abbe number.", "Sunlight (AM1.5G) offers 66.9 mA/cm² above the band gap of 0.41 eV, of which a film 500 nm thick on a mirror, with no reflection at its front, absorbs 66.7. With only the radiative loss of a perfect absorber with that gap, the film's efficiency would be 10.1%.", "The shift exceeds the gap that it corrects, so the strength of the absorption near the edge is uncertain.", "The remaining notes are on the crystal's structure and ground state.", "In r²SCAN+rVV10, a gap as narrow as this crystal's is often half the real one, or less."], "on_the_method": {"known_error": "Our tests don't cover a spectrum that fails its checks."}}, "run_times": {"this_property": ["HSE06 single point with band energies, 2 runs (10 atoms, 81 k-points): 47 s (bands at 5 k-points) and 58 s (bands at 7 k-points) on 16 vCPUs (AMD EPYC).", "r²SCAN+rVV10 single point with independent-particle optics, 2 runs (10 atoms, 144 k-points): 42 s (1 k-point for the optics, 14 empty bands) and 79 min (47 empty bands) on 4 vCPUs (AMD EPYC).", "Together these used 5.8 vCPU-hours."]}}